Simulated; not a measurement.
{"formula": "Ni2FeSe4", "space_group": "C2/m", "property": "magnetic ground state among collinear orders", "method": {"name": "r²SCAN", "program": "dft", "known_error": "On metals of V to Ni other than oxides and halides in our tests, it told rightly whether a magnet has a net moment or is an antiferromagnet in 82 of 96, made strong magnets' net moments 14% too large on average, and gave moments to 13 of 22 that have no magnetic order."}, "notes": ["The moments are spins alone, and a site's is that within a sphere whose radius is about 0.4 of its atom's shortest bond.", "Moments that are too large can reverse the polarisation's sign, as they do in iron.", "A real form can lie above another if it is made at high pressure or temperature. DFT can also misrank two forms, as r²SCAN puts rutile above anatase, and hcp Co above bcc.", "In our tests r²SCAN made most magnetic metals' net moments too large, a few by over half. A weak moment can be several times too large, and even a large one may not be real.", "Without a U, r²SCAN can turn an insulating sulfide or selenide with moments into a metal, as r²SCAN did GaV₄S₈ in our tests, though most such metals had no gap in HSE06 either."], "caution": "Some of these results are doubtful; see the notes after them.", "structure": {"cell": {"a": 12.673, "b": 3.609, "c": 6.26, "beta": 119.18}, "sites": [["Ni", "4i", 0.2585, 0, 0.2729], ["Fe", "2a", 0, 0, 0], ["Se", "4i", 0.1265, 0, 0.4556], ["Se", "4i", 0.3645, 0, 0.0294]], "relaxed_in": "r²SCAN", "starting_structure": "a calculated one from the Materials Project"}, "values": {"magnetic_order": "ferrimagnetic", "kind_of_order_is_decided_in_this_method": true, "net_moment_μB_per_formula_unit": 1.77, "magnetisation_T": 0.16, "site_moments_μB": {"Ni": -0.85, "Fe": 3.31}, "spin_polarisation_at_fermi_level_percent": -62, "list_of_orders": [{"order": "parallel spins on Fe with Ni opposed", "energy_meV_per_magnetic_atom": 0}, {"order": "spins opposed in none of the Fe–Fe pairs at 3.61 Å, all at 6.26 Å and all at 6.59 Å", "energy_meV_per_magnetic_atom": 27}, {"order": "spins opposed in none of the Fe–Fe pairs at 3.61 Å, all at 6.26 Å and none at 6.59 Å", "energy_meV_per_magnetic_atom": 35}, {"order": "spins opposed in all of the Fe–Fe pairs at 3.61 Å, none at 6.26 Å and half at 6.59 Å", "energy_meV_per_magnetic_atom": 64}]}, "ground_state": {"method": "r²SCAN", "program": "dft", "energy_above_hull_meV_per_atom": 48}, "notes_on_the_results": {"notes": ["By their coarse meshes of k-points, the list's energies can be several meV off.", "The polarisation is averaged over about 0.1 eV, and is negative since it favours the minority spin.", "Another structure of this formula, one built by analogy in space group Fd-3m, lies 44 meV per atom below the crystal.", "Spins are opposed in all of the Fe–Ni pairs at 2.86 Å and in none of the Ni–Ni pairs at 3.46 Å.", "This is the lowest state found from 14 collinear starts. The list's distances and energies, per Ni or Fe atom, are from rougher runs with fewer k-points, on the structure relaxed from parallel spins. With the two compared states relaxed and with the full k-points, the best other state whose large spins aren't parallel lies 25 meV per Ni or Fe atom higher. The list leaves out further states, from +78 up.", "By our own fit to the orders' energies, the couplings compete. So a non-collinear order, which this search leaves out, may be lower."]}}